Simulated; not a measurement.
{"formula": "Rb3(AsF6)F", "space_group": "P4/mbm", "property": "orbital make-up of the electronic states", "method": {"name": "r²SCAN, with Löwdin's projections of the states", "program": "our DFT code", "known_error": "In our tests on 61 crystals, our DFT code and VASP agreed within 0.05 eV on a centre and 1 point on a share nine times in ten, but another choice of orbitals often changes a share by 10 to 60% of itself, and typically moves a centre by 0.1 eV, or by 0.3 for an early metal's d and 0.7 for a metal's p."}, "notes": ["Our DFT code projects the states on free atoms' orbitals, made orthogonal by Löwdin's method, and our own script averages over energy, so counts and shares are approximate.", "A shell's centre is the mean energy of the middle 80% of its filled states, over all its element's atoms, and its marks are the means around their 10% and 90% points. Its count includes its share of the bonds, so a formally empty shell has one too.", "What a shell has below the lowest energy that is counted, as in the 2s bands of N, O and F, is left out, so its count can be short.", "Energies are from the valence-band top, and states are counted down to −12 eV, or −17 for Rb 4p and As 4s. A shell may have gaps between its marks, so its centre is a mean and needn't be a level. Weight in a distant band can pull a mark far out, and the centre too.", "The shares of the highest filled and the lowest empty state are means over any states that are degenerate with them. Those within 0.3 eV can differ, since a flatter band nearby can outweigh that state.", "The rest of the states lies in shells that aren't named, such as most elements' outer s, or in no orbital, as between the atoms. Most metals' empty p shells aren't projected on, so their neighbours' counts and shares take in part of that weight.", "These states are calculated without spin–orbit coupling, which would split Rb 4p.", "The remaining notes are on the crystal's structure and ground state.", "r²SCAN can choose the wrong magnetic order, or give one to a crystal that really has none."], "caution": "The crystal's structure or ground state is in some doubt; see the notes after the results.", "structure": {"cell": {"a": 8.103, "c": 5.972}, "sites": [["Rb", "2a", 0, 0, 0], ["Rb", "4h", 0.1892, 0.6892, 0.5], ["As", "2d", 0, 0.5, 0], ["F", "2b", 0, 0, 0.5], ["F", "4g", 0.1649, 0.6649, 0], ["F", "8k", 0.3856, 0.8856, 0.2286]], "relaxed_in": "r²SCAN", "starting_structure": "a calculated one from the Alexandria database"}, "values": {"filled_shells": {"Rb 4p": {"electrons_per_atom": 6.0, "centre_eV": -10.22, "lower_mark_eV": -10.6, "upper_mark_eV": -9.8}, "As 4s": {"electrons_per_atom": 1.3, "centre_eV": -8.94, "lower_mark_eV": -12.4, "upper_mark_eV": 0.0}, "As 4p": {"electrons_per_atom": 1.1, "centre_eV": -7.69, "lower_mark_eV": -8.2, "upper_mark_eV": -7.4}, "F 2p": {"electrons_per_atom": 5.6, "centre_eV": -5.0, "lower_mark_eV": -7.3, "upper_mark_eV": -2.5}}, "shares_within_0.3_eV_of_the_valence_band_top_percent": {"F 2p": 54, "As 4s": 39, "the rest": 7}, "shares_within_0.3_eV_of_the_conduction_band_bottom_percent": {"F 2p": 52, "As 4s": 40, "the rest": 7}, "shares_of_the_highest_filled_state_percent": {"F 2p": 55, "As 4s": 39, "the rest": 6}, "shares_of_the_lowest_empty_state_percent": {"F 2p": 52, "As 4s": 40, "the rest": 8}}, "ground_state": {"method": "r²SCAN", "program": "our DFT code", "energy_above_hull_meV_per_atom": 83, "magnetic_order": "antiferromagnetic"}, "notes_on_the_results": {"notes": ["The highest energy at which Rb 4p holds most of the states is −9.83 eV, and the next band begins 1.85 eV above that.", "The remaining notes are on the crystal's structure and ground state.", "Where a spin is spread over several atoms, as here, the gap in r²SCAN was typically about half of HSE06's in our tests."]}, "run_times": {"this_property": ["Our DFT code, r²SCAN single point with density of states (44 atoms, 48 k-points, 245-point k-mesh for the density of states, spin-polarised): 88 s on 16 vCPUs (Intel Xeon)."]}}